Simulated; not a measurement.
{"formula": "Ba2PuO5", "space_group": "C2/c", "property": "band gap", "method": {"name": "HSE06, without phonons or spin–orbit coupling", "program": "dft", "known_error": "We have no test on such magnets, and in our tests on four magnetic dioxides of actinides HSE06 missed the measured gap by 0.3 eV on average."}, "notes": ["Whether the gap is direct is judged in the zone of the magnetic cell, which is twice as large as the crystal's primitive cell and folds its bands.", "Spin–orbit coupling, which is left out, splits a partly filled f shell, and may change this gap markedly.", "The remaining notes are on the crystal's structure and ground state.", "A partly filled 5f shell has several states in r²SCAN, and a calculation can end in one that is up to 0.1 eV per atom above the lowest, with another gap and another ranking of the magnetic orders.", "r²SCAN puts the filled 5f levels of plutonium too high and the empty ones too low, so the real gap may be much wider than r²SCAN's, as it was by 1.5 to 2 eV in our tests of three dioxides.", "r²SCAN can choose the wrong magnetic order, or give one to a crystal that really has none."], "caution": "The crystal's structure or ground state is in some doubt; see the notes after the results.", "values": {"band_gap_eV": 2.7, "gap_type": "direct", "least_direct_gap_eV": 2.7, "band_gap_with_spin_orbit_eV": null}, "structure": {"cell": {"a": 12.137, "b": 5.948, "c": 8.446, "beta": 109.61}, "sites": [["Ba", "8f", 0.1657, 0.4623, 0.3308], ["Pu", "4a", 0, 0, 0], ["O", "4e", 0, 0.1168, 0.25], ["O", "8f", 0.128, 0.2153, 0.032], ["O", "8f", 0.1294, 0.2367, 0.5933]], "relaxed_in": "r²SCAN", "starting_structure": "a calculated one from the Alexandria database"}, "ground_state": {"method": "r²SCAN", "program": "dft", "energy_above_hull_meV_per_atom": 0, "band_gap_eV": 0.91, "band_gap_with_spin_orbit_eV": 0.79, "magnetic_order": "antiferromagnetic", "kind_of_order_is_decided_in_this_method": false}, "notes_on_the_results": {"notes": ["HSE06 with spin–orbit coupling isn't set up here for magnets. The change that the coupling makes in r²SCAN would leave a gap of 2.58 eV, but what it does to this partly filled shell there needn't hold in HSE06.", "The remaining notes are on the crystal's structure and ground state.", "The ground state's moments on plutonium are the spins alone, without the orbital moments that spin–orbit coupling brings. The real moments on plutonium, and their order, may be quite different, or they may vanish.", "The magnetic order is undecided, since the lowest states are too close to rank with confidence.", "The gap depends on the order: in r²SCAN and on the same k-points, another state, with a net moment of 2.0 μB per formula unit, has a gap that is 0.10 eV narrower.", "The ground state's band edges weren't searched for again with spin–orbit coupling, so its gap with that may be too wide."]}, "run_times": {"this_property": ["HSE06 single point with band energies, 2 runs (32 atoms, 12 k-points, bands at 6 k-points, spin-polarised): 39 to 57 min each on 16 vCPUs (Intel Xeon).", "PBEsol+U single point, 2 runs (32 atoms, 6 k-points, spin-polarised): 45 s each on 4 vCPUs (Intel Xeon).", "PBEsol+U search for the lowest filling of the orbitals (32 atoms, 6 k-points, spin-polarised, light settings): 4.5 min on 4 vCPUs (Intel Xeon).", "Together these used 26 vCPU-hours."]}}